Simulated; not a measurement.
{"series": "Loss of F from CoFₙ as a radical, in the gas", "what_changes": "the number of ligands, n", "about": "These values are gathered from the members' own records, and the series may have further members that aren't given here. A pair of members is compared in the methods that have both. The methods disagree on it if two put it in opposite orders, each by more than any stated margin, and it's otherwise too close to tell if one is within that margin. Signs are counted likewise. A percentage is null where the mean size is within the margin. Agreement between methods doesn't show that they're right.", "quantities": [{"quantity": "the reaction's enthalpy at 298 K, in kJ/mol", "methods_and_checks": ["Single points, in Gaussian bases, on PBE0-D3(BJ) structures, with shared vibrational and spin–orbit terms. CCSD(T) is in a triple-zeta basis, with MP2's correction to quadruple zeta. A member may never have been made. The check that follows covers only the members that are marked as within it. On 30 measured transition metals' bond enthalpies (nearly all to F, Cl or methyl, and none of them to Zr or Hf), ωB97M-V is off by a mean of 18 kJ/mol (4.8%), and passes the marks that were set beforehand."], "members": [{"member": "CoF3", "note": "It's within the check. CCSD(T) is unsure for CoF3, whose T1 diagnostic is 0.041. The DFT code warned of CoF2 in CCSD(T) (reference not lowest), so that method's value is less sure. Its own record has more doubts.", "ωB97M-V": 276.2, "PBE0-D3(BJ)": 286.5, "r²SCAN-D4": 344.6, "ωB97M(2)": 282.0, "CCSD(T)": 294.1}, {"member": "CoF2", "note": "It's within the check. ωB97M-V's reaction energy is 34 kJ/mol below CCSD(T)'s 559 (both electronic), so the main value is unsure. In ωB97M-V, CoF is a mixture of spins (⟨S²⟩ is 2.33, against 2.00 for a pure triplet), and its energy isn't corrected for that. The DFT code warned of CoF2 in CCSD(T) (reference not lowest), so that method's value is less sure. CCSD(T) is unsure for CoF, whose T1 diagnostic is 0.103. Its own record has more doubts.", "ωB97M-V": 519.8, "PBE0-D3(BJ)": 521.8, "r²SCAN-D4": 528.8, "ωB97M(2)": 517.0, "CCSD(T)": 554.3}, {"member": "CoF", "note": "It's within the check. ωB97M-V's reaction energy is 32 kJ/mol above CCSD(T)'s 388 (both electronic), so the main value is unsure. In ωB97M-V, CoF is a mixture of spins (⟨S²⟩ is 2.33, against 2.00 for a pure triplet), and its energy isn't corrected for that. CCSD(T) is unsure for CoF, whose T1 diagnostic is 0.103.", "ωB97M-V": 416.7, "PBE0-D3(BJ)": 415.3, "r²SCAN-D4": 450.7, "ωB97M(2)": 425.9, "CCSD(T)": 385.0}], "agreement": {"margin": 4.0, "all methods": {"on_each_member's_sign": {"agree": 3, "disagree": 0}, "on_each_pair's_order": {"agree": 3, "disagree": 0}}, "PBE0-D3(BJ) against ωB97M-V": {"on_each_member's_sign": {"agree": 3, "disagree": 0}, "on_each_pair's_order": {"agree": 3, "disagree": 0}, "mean_difference": 3.63, "mean_absolute_difference_as_percent_of_the_mean_size": 1.1, "mean_absolute_difference_in_changes_between_members_as_percent_of_their_mean_size": 4.8}, "r²SCAN-D4 against ωB97M-V": {"on_each_member's_sign": {"agree": 3, "disagree": 0}, "on_each_pair's_order": {"agree": 3, "disagree": 0}, "mean_difference": 37.1, "mean_absolute_difference_as_percent_of_the_mean_size": 9.2, "mean_absolute_difference_in_changes_between_members_as_percent_of_their_mean_size": 24.4}, "ωB97M(2) against ωB97M-V": {"on_each_member's_sign": {"agree": 3, "disagree": 0}, "on_each_pair's_order": {"agree": 3, "disagree": 0}, "mean_difference": 4.07, "mean_absolute_difference_as_percent_of_the_mean_size": 1.5, "mean_absolute_difference_in_changes_between_members_as_percent_of_their_mean_size": 4.9}, "CCSD(T) against ωB97M-V": {"on_each_member's_sign": {"agree": 3, "disagree": 0}, "on_each_pair's_order": {"agree": 3, "disagree": 0}, "mean_difference": 6.9, "mean_absolute_difference_as_percent_of_the_mean_size": 6.9, "mean_absolute_difference_in_changes_between_members_as_percent_of_their_mean_size": 27.2}}}, {"quantity": "the length of the bond that breaks, in Å", "methods_and_checks": ["Relaxed in PBE0-D3(BJ), in the DFT code. On 33 measured gas-phase bond lengths, PBE0-D3(BJ) is off by a mean of 0.009 Å (0.5%), and passes the marks that were set beforehand."], "members": [{"member": "CoF3", "PBE0-D3(BJ)": 1.716}, {"member": "CoF2", "PBE0-D3(BJ)": 1.731}, {"member": "CoF", "PBE0-D3(BJ)": 1.735}]}]}